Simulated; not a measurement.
{"material": "amorphous La₀.₇Be₀.₃O₁.₃₅ on 4H-SiC", "family": "amorphous insulators on GaN and silicon carbide", "design": {"channel": "4H-SiC", "host": "La", "guest": "Be", "share": 0.3, "nitrogen": 0}, "what": "one cell of amorphous La₀.₇Be₀.₃O₁.₃₅", "formula": "Be13La30O58", "method": "Quenched from the melt with the learned potential PET-MAD, which also gave the vibrations, and relaxed with its cell in r²SCAN (our DFT code). The gap with vibrations is from one snapshot, so its difference from the gap at rest is noisy. A gap is at Γ. It passes over one filled level for every 20 anions, and up to as many empty ones that are spread over fewer than ten atoms. The optical permittivity is from r²SCAN in VASP.", "check_against_measurements": {"summary": "Barriers for holes were compared with 18 photoemission values from three groups, mostly of simple oxides on GaN. A change of insulator within one group's values was 0.63 eV off, against 1.03 eV for predicting no change, but among the metal oxides alone it was hardly better than predicting no change. Barriers for electrons failed the same check (1.6 eV off, no better than no change), and oxynitrides, the interface's own dipole and the other properties are unchecked.", "properties": {"barrier for holes": {"bar": "missed, with an error in a change of 0.63 eV, where 0.5 was allowed and predicting no change gives 1.03", "least_change_taken_as_resolved": "0.65 eV"}}, "failed": {"barrier for electrons": "an error in a change of 1.63 eV, against a bar of 0.50 and 1.60 for predicting no change"}}, "known_limit": "Against 12 measured cases on GaN and SiC, ten of this method's conduction edges were within about 0.8 eV, as often high as low. MgO's was about 3 eV too low, and that of an oxide of Al and Ti 1.5 eV too high. So a change in the barrier for electrons between insulators was no better than predicting none.", "caveats": ["By our own rule, a cell is partly crystallised if its cations' strongest Bragg peak is over half a perfect crystal's. Glassy ones have 0.15 to 0.4 of it, and some lie between.", "The hybrid's gaps of these glasses can miss those of real films by about 2 eV either way. Silica's is 9.9 eV against a measured 8.9 (Afanas'ev and Stesmans, 2000), and MgO's barriers on GaN are 2.3 eV for holes and 0.1 for electrons, against a measured 1.2 and 2.8 (Supardan and colleagues, 2019)."], "quench_ps": 15.0, "partly_crystallised": false, "density_g_cm3": 5.775, "optical_permittivity_zz": 4.018, "gap_ev": {"r2scan": 4.138, "hse06": 5.193, "dielectric_dependent_pbe0": 5.924, "dielectric_dependent_pbe0_with_vibrations": 5.715}, "cations": {"Be": {"anions_around": 3.538, "median_bond_angstrom": 1.607}, "La": {"anions_around": 6.9, "median_bond_angstrom": 2.489}}, "largest_force_left_ev_angstrom": 0.057, "structure_from_learned_potential": {"lattice_angstrom": [[11.419, 0.0, 0.0], [0.0, 11.419, 0.0], [0.0, 0.0, 11.419]], "sites_fractional": [["Be", 0.7855, 0.4655, 0.2301], ["La", 0.042, 0.4143, 0.2262], ["La", 0.8214, 0.552, 0.9498], ["O", 0.7033, 0.531, 0.1418], ["La", 0.8809, 0.2187, 0.421], ["O", 0.9473, 0.7664, 0.1774], ["O", 0.7995, 0.3327, 0.247], ["La", 0.7733, 0.8577, 0.9175], ["O", 0.2002, 0.3708, 0.9119], ["La", 0.024, 0.9652, 0.5365], ["O", 0.0438, 0.1168, 0.6634], ["Be", 0.311, 0.0942, 0.5527], ["La", 0.8065, 0.1177, 0.7171], ["O", 0.1743, 0.5528, 0.3577], ["O", 0.6761, 0.0143, 0.8414], ["La", 0.0297, 0.0085, 0.8761], ["O", 0.4851, 0.4004, 0.8249], ["La", 0.5537, 0.3785, 0.0252], ["Be", 0.1833, 0.9544, 0.1677], ["Be", 0.1167, 0.4794, 0.9808], ["La", 0.0639, 0.7265, 0.3533], ["La", 0.5132, 0.7178, 0.0473], ["O", 0.245, 0.3277, 0.2059], ["O", 0.859, 0.0229, 0.0151], ["O", 0.459, 0.0455, 0.831], ["O", 0.9042, 0.9026, 0.7261], ["O", 0.4091, 0.8828, 0.0172], ["La", 0.5295, 0.6125, 0.472], ["Be", 0.257, 0.8601, 0.5676], ["O", 0.5987, 0.1902, 0.7046], ["La", 0.3926, 0.222, 0.7898], ["La", 0.7578, 0.7155, 0.2641], ["Be", 0.5727, 0.042, 0.7483], ["O", 0.2239, 0.0719, 0.228], ["La", 0.2207, 0.4176, 0.5079], ["O", 0.7329, 0.6373, 0.4593], ["Be", 0.5644, 0.7027, 0.7816], ["Be", 0.5269, 0.8423, 0.5793], ["O", 0.8413, 0.3061, 0.6186], ["La", 0.3772, 0.8733, 0.3289], ["O", 0.9633, 0.702, 0.544], ["O", 0.4375, 0.7089, 0.832], ["Be", 0.3253, 0.6928, 0.6082], ["O", 0.3926, 0.0817, 0.4507], ["O", 0.8665, 0.52, 0.7475], ["O", 0.2673, 0.2102, 0.616], ["O", 0.0933, 0.9728, 0.0721], ["La", 0.3305, 0.8895, 0.8196], ["La", 0.8935, 0.508, 0.5204], ["O", 0.7644, 0.108, 0.2832], ["O", 0.0277, 0.3614, 0.4251], ["O", 0.6433, 0.2173, 0.1147], ["La", 0.0138, 0.3638, 0.7784], ["La", 0.8454, 0.2334, 0.0428], ["La", 0.2028, 0.209, 0.0369], ["O", 0.8121, 0.0478, 0.5294], ["O", 0.2219, 0.7565, 0.6622], ["La", 0.0364, 0.6942, 0.7394], ["Be", 0.1791, 0.1166, 0.6905], ["O", 0.1516, 0.5432, 0.1038], ["O", 0.5686, 0.9618, 0.6336], ["O", 0.6116, 0.4262, 0.5163], ["O", 0.2093, 0.1112, 0.8321], ["O", 0.3563, 0.5637, 0.6052], ["O", 0.6568, 0.6804, 0.8803], ["O", 0.4912, 0.022, 0.2411], ["O", 0.9824, 0.4179, 0.0008], ["La", 0.6645, 0.3862, 0.7089], ["O", 0.1854, 0.8572, 0.4498], ["Be", 0.1009, 0.1263, 0.2628], ["Be", 0.6917, 0.2263, 0.2472], ["O", 0.0904, 0.4868, 0.6342], ["La", 0.5418, 0.0398, 0.039], ["O", 0.0277, 0.2021, 0.1742], ["La", 0.3934, 0.1996, 0.2814], ["O", 0.5912, 0.842, 0.4426], ["O", 0.4151, 0.5366, 0.0309], ["O", 0.9262, 0.7243, 0.9221], ["La", 0.1002, 0.7413, 0.0409], ["O", 0.1419, 0.8405, 0.8665], ["O", 0.5958, 0.2499, 0.3528], ["La", 0.3262, 0.5247, 0.2196], ["O", 0.1261, 0.5788, 0.8816], ["O", 0.4269, 0.4077, 0.3753], ["O", 0.0271, 0.0756, 0.3635], ["O", 0.459, 0.6837, 0.2702], ["La", 0.9044, 0.9747, 0.2058], ["O", 0.2469, 0.9927, 0.6227], ["O", 0.4098, 0.2112, 0.0232], ["Be", 0.5492, 0.3594, 0.4184], ["O", 0.3924, 0.7994, 0.5455], ["O", 0.5901, 0.7277, 0.6513], ["La", 0.612, 0.0486, 0.439], ["O", 0.8716, 0.8518, 0.3813], ["O", 0.7252, 0.3664, 0.9178], ["O", 0.2093, 0.8274, 0.2099], ["La", 0.7729, 0.8109, 0.5637], ["O", 0.6782, 0.8348, 0.103], ["O", 0.884, 0.5419, 0.2933], ["La", 0.3263, 0.5359, 0.8325], ["O", 0.9355, 0.1991, 0.8661]]}, "structure_after_r2scan": {"lattice_angstrom": [[11.525, -0.395, -0.141], [-0.395, 11.654, -0.039], [-0.141, -0.039, 11.173]], "sites_fractional": [["Be", 0.7854, 0.479, 0.219], ["La", 0.0294, 0.4247, 0.2339], ["La", 0.8188, 0.5528, 0.9366], ["O", 0.704, 0.5388, 0.1286], ["La", 0.8783, 0.2202, 0.4345], ["O", 0.9463, 0.7928, 0.1641], ["O", 0.7993, 0.3511, 0.2465], ["La", 0.7841, 0.8576, 0.9179], ["O", 0.1983, 0.4048, 0.0048], ["La", 0.0497, 0.9862, 0.5267], ["O", 0.0338, 0.1442, 0.6551], ["Be", 0.3007, 0.0596, 0.552], ["La", 0.8126, 0.1111, 0.7286], ["O", 0.1808, 0.5505, 0.3575], ["O", 0.6756, 0.0024, 0.8435], ["La", 0.0521, 0.0177, 0.856], ["O", 0.4735, 0.3707, 0.8207], ["La", 0.5533, 0.3697, 0.0276], ["Be", 0.1903, 0.9779, 0.166], ["Be", 0.1009, 0.497, 0.9957], ["La", 0.0636, 0.718, 0.3463], ["La", 0.5155, 0.7009, 0.0394], ["O", 0.2043, 0.3065, 0.2989], ["O", 0.8777, 0.024, 0.0031], ["O", 0.4609, 0.0523, 0.8598], ["O", 0.9152, 0.9042, 0.7149], ["O", 0.4161, 0.8588, 0.015], ["La", 0.5209, 0.6071, 0.4568], ["Be", 0.2545, 0.8328, 0.5683], ["O", 0.597, 0.1637, 0.6866], ["La", 0.3924, 0.1958, 0.7536], ["La", 0.7712, 0.7291, 0.2398], ["Be", 0.5657, 0.0298, 0.7643], ["O", 0.2148, 0.0937, 0.2308], ["La", 0.2136, 0.4, 0.4962], ["O", 0.7186, 0.6591, 0.4256], ["Be", 0.5662, 0.6908, 0.774], ["Be", 0.5217, 0.8284, 0.5836], ["O", 0.8257, 0.2948, 0.6332], ["La", 0.3778, 0.8622, 0.327], ["O", 0.9548, 0.6872, 0.534], ["O", 0.4384, 0.6847, 0.8223], ["Be", 0.3236, 0.6668, 0.6019], ["O", 0.3884, 0.0514, 0.4559], ["O", 0.8669, 0.5266, 0.7261], ["O", 0.2576, 0.1801, 0.583], ["O", 0.114, 0.9908, 0.0536], ["La", 0.3516, 0.8688, 0.8095], ["La", 0.8453, 0.5173, 0.5025], ["O", 0.7881, 0.1245, 0.2623], ["O", 0.0022, 0.393, 0.4559], ["O", 0.6438, 0.214, 0.1112], ["La", 0.9951, 0.372, 0.7714], ["La", 0.8475, 0.2371, 0.044], ["La", 0.1972, 0.2157, 0.0375], ["O", 0.7944, 0.0444, 0.5347], ["O", 0.2229, 0.7234, 0.658], ["La", 0.0318, 0.7036, 0.7328], ["Be", 0.16, 0.2054, 0.6856], ["O", 0.129, 0.5802, 0.1171], ["O", 0.5208, 0.9397, 0.6643], ["O", 0.6339, 0.4381, 0.5066], ["O", 0.2056, 0.159, 0.8258], ["O", 0.3526, 0.5416, 0.5951], ["O", 0.6602, 0.6767, 0.8765], ["O", 0.485, 0.0195, 0.2455], ["O", 0.9651, 0.4325, 0.011], ["La", 0.6568, 0.3668, 0.706], ["O", 0.1821, 0.8456, 0.4504], ["Be", 0.1224, 0.1848, 0.2798], ["Be", 0.699, 0.2274, 0.2456], ["O", 0.1802, 0.3507, 0.701], ["La", 0.556, 0.0189, 0.0571], ["O", 0.0274, 0.2187, 0.1678], ["La", 0.3934, 0.1954, 0.293], ["O", 0.5867, 0.8592, 0.4541], ["O", 0.421, 0.5205, 0.0261], ["O", 0.9289, 0.7257, 0.9142], ["La", 0.1058, 0.7645, 0.0376], ["O", 0.151, 0.8482, 0.8526], ["O", 0.6131, 0.2454, 0.3618], ["La", 0.3143, 0.5026, 0.2021], ["O", 0.114, 0.5596, 0.8641], ["O", 0.4539, 0.4069, 0.3531], ["O", 0.0381, 0.1186, 0.3762], ["O", 0.4417, 0.6701, 0.2605], ["La", 0.9363, 0.0021, 0.2043], ["O", 0.2537, 0.9592, 0.6318], ["O", 0.3919, 0.2499, 0.0913], ["Be", 0.5722, 0.3642, 0.404], ["O", 0.3895, 0.7716, 0.5365], ["O", 0.5947, 0.7225, 0.6434], ["La", 0.5924, 0.0559, 0.4757], ["O", 0.9073, 0.8728, 0.3864], ["O", 0.7259, 0.3612, 0.9045], ["O", 0.2042, 0.8548, 0.2098], ["La", 0.78, 0.8234, 0.5466], ["O", 0.6727, 0.8439, 0.0953], ["O", 0.8855, 0.5605, 0.2826], ["La", 0.3132, 0.5049, 0.8307], ["O", 0.9488, 0.2103, 0.8723]]}, "run_times": ["r²SCAN and HSE06 on the channel's crystal in our DFT code (8 atoms): 8 s on 16 vCPUs (Intel Xeon).", "melt, quench and vibrations of the glass with PET-MAD, 6 runs (101 atoms): 2,463 to 2,629 s each on 4 vCPUs (AMD EPYC).", "r²SCAN relaxation of the glass in our DFT code, 6 runs (101 atoms): 337 to 591 s each on 16 vCPUs (AMD EPYC, Intel Xeon).", "levels of the glass in our DFT code, once with HSE06 and twice with dielectric-dependent PBE0, 6 runs (101 atoms): 236 to 787 s each on 16 vCPUs (AMD EPYC, Intel Xeon).", "melt and quench of the insulator on the channel with PET-MAD, 10 runs (274 atoms): 826 to 1,946 s each on 16 vCPUs (AMD EPYC, Intel Xeon).", "r²SCAN relaxation of the stack in our DFT code, 10 runs (370 atoms): 207 to 620 s each on 16 vCPUs (AMD EPYC, Intel Xeon)."]}